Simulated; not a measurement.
{"formula": "ErMo2SbO9", "space_group": "C2/c", "property": "band gap under pressure", "method": {"name": "r²SCAN, from cells of slightly less and more volume with the shape and atoms relaxed, at 0 K", "program": "our DFT code", "known_error": "In our tests of r²SCAN on nine mostly stiff crystals without moments, the gap's dE/d ln V was on average 1.0 eV from the measured one and its dE/dP 7 meV per GPa, though a soft crystal's error per GPa can be many times that; none of those tests used our PAW files with 4f in the core."}, "notes": ["With 4f held in the core, the band edges are those of the other electrons, and the real crystal may have a 4f level between them.", "The slopes leave out spin–orbit coupling, which can change them.", "The remaining notes are on the crystal's structure and ground state.", "Er is calculated as trivalent, with its 4f electrons held in the core, so their moment and levels are left out. Its PAW file is pslibrary's, regenerated with an added f projector that was set by agreement with VASP.", "The gap in r²SCAN is usually too narrow, but the 4f levels that are left out, above all Pr's and Tb's, can really lie inside a wide gap, and make the real one narrower still.", "The ground state's values with spin–orbit coupling are our DFT code's without it, plus the changes that VASP finds in r²SCAN, since our DFT code can't add it with our PAW files that hold 4f electrons in the core."], "structure": {"cell": {"a": 12.85, "b": 14.012, "c": 10.65, "beta": 123.96}, "sites": [["Er", "4e", 0, 0.1262, 0.25], ["Er", "4e", 0, 0.6705, 0.25], ["Mo", "8f", 0.1529, 0.1069, 0.0263], ["Mo", "8f", 0.246, 0.1883, 0.695], ["Sb", "8f", 0.1353, 0.4812, 0.5337], ["O", "8f", 0.0183, 0.4411, 0.6017], ["O", "8f", 0.0812, 0.0137, 0.8983], ["O", "8f", 0.0824, 0.215, 0.9321], ["O", "8f", 0.116, 0.2629, 0.2705], ["O", "8f", 0.1321, 0.0886, 0.1751], ["O", "8f", 0.1399, 0.1658, 0.5021], ["O", "8f", 0.1781, 0.2701, 0.7541], ["O", "8f", 0.1867, 0.4085, 0.922], ["O", "8f", 0.2153, 0.4239, 0.2027]], "relaxed_in": "r²SCAN", "starting_structure": "a calculated one from the Materials Project"}, "values": {"gap_slope_with_pressure_meV_per_GPa": -36.6, "gap_slope_with_log_volume_eV": 1.98, "least_direct_gap_slope_with_log_volume_eV": 2.07, "hydrostatic_bulk_modulus_GPa": 54.0}, "ground_state": {"method": "r²SCAN", "program": "our DFT code", "energy_above_hull_meV_per_atom": 0, "band_gap_eV": 3.42, "band_gap_with_spin_orbit_eV": 3.42, "magnetic_order_without_4f_moments": "none"}, "notes_on_the_results": {"notes": ["With 2% less and more volume (steps of 0.02 in ln V), and the shape and atoms relaxed, the pressure changes by +1.11 and −1.05 GPa, which is a bulk modulus of 54.0 GPa. Each 1% of volume changes a by 0.18%, b by 0.35% and c by 0.33%, and the angles too.", "The r²SCAN gap changes by −40 meV when squeezed and by +39 meV when stretched, so dE/d ln V is 1.98 eV and dE/dP is −36.6 meV per GPa.", "The least direct gap changes by −42 meV when squeezed and by +41 meV when stretched, so its dE/d ln V is 2.07 eV and its dE/dP is −38.3 meV per GPa."]}, "run_times": {"this_property": ["Our DFT code, r²SCAN relaxation in a fixed cell, 7 runs (52 atoms, 60 k-points): from 78 s (4 steps) to 2.5 min (7 steps) on 16 vCPUs (Intel Xeon), summing to 14 min.", "Our DFT code, r²SCAN single point with band energies, 3 runs (52 atoms, 18 k-points, bands at 47 k-points): 38 to 50 s each on 16 vCPUs (Intel Xeon), summing to 2.2 min.", "Together these used 4.3 vCPU-hours."]}}